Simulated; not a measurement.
{"formula": "Ni4PdIn", "space_group": "F-43m", "property": "relaxed structure and formation energy", "method": {"name": "r²SCAN", "program": "dft", "known_error": "On magnetic metals in our tests, it missed measured formation enthalpies by 0.08 eV per atom and volumes by 2% on average. Its competing phases and elements may have used any of our builds. Put on one zero, their energies agreed within 0.13 meV per atom in nine of ten, but about one magnetic run in fifty ended in another state."}, "notes": ["A learned potential took the relaxation's first steps, and DFT finished it. No distortion of lower symmetry was looked for, except any that an order of spins or orbitals brings, so the crystal may be unstable against one.", "The hull is built from a list of measured and predicted phases of these elements, in the same method. Most of those were relaxed by a learned potential and then loosely by DFT, which in a few left the potential's cell as it was.", "In our tests the cohesive energies of 22 transition metals missed by 0.4 eV per atom on average, and a compound carries its elements' errors in proportion.", "The states at the Fermi level are averaged over about 0.1 eV.", "Our list of phases has no other structure of this formula, so none was compared."], "caution": "Some of these results are doubtful; see the notes after them.", "values": {"formation_energy_eV_per_atom": -0.063, "energy_above_hull_meV_per_atom": 128, "cohesive_energy_eV_per_atom": 4.25, "band_gap_eV": 0.0, "states_at_fermi_level_per_eV_per_atom": 0.74, "unenhanced_sommerfeld_coefficient_mJ_per_K2_per_mol_of_atoms": 1.74, "density_g_per_cm3": 9.96, "volume_Å3_per_atom": 12.68, "magnetic_order": "ferromagnetic", "kind_of_order_is_decided_in_this_method": true, "net_moment_μB_per_formula_unit": 1.7, "dimensions_of_bonding": 3, "is_polar": false, "nearest_neighbours_Å": {"Ni–Ni": 2.37, "Ni–In": 2.79, "Ni–Pd": 2.79}, "neighbours": {"Ni": "6 Ni (3 at 2.37 and 3 at 2.39 Å), 3 Pd at 2.79 Å and 3 In at 2.79 Å [icosahedron]", "Pd": "12 Ni at 2.79 Å and 4 In at 2.91 Å", "In": "12 Ni at 2.79 Å and 4 Pd at 2.91 Å"}, "lowest_mixture_of_other_formulas": [{"formula": "Ni", "share_of_atoms": 0.667}, {"formula": "Pd13In9", "space_group": "P-3m1", "share_of_atoms": 0.175, "formation_energy_eV_per_atom": -0.588, "structure_is_by_analogy": true}, {"formula": "Pd2In3", "space_group": "P-3m1", "share_of_atoms": 0.159, "formation_energy_eV_per_atom": -0.556, "structure_is_from": "the Materials Project"}], "energy_above_that_mixture_meV_per_atom": 128}, "structure": {"cell": {"a": 6.726}, "sites": [["Ni", "16e", 0.6254, 0.6254, 0.6254], ["Pd", "4a", 0, 0, 0], ["In", "4c", 0.25, 0.25, 0.25]], "relaxed_in": "r²SCAN", "before_relaxation": {"source": "a calculated one from the Alexandria database", "space_group": "F-43m", "cell": {"a": 6.811}, "sites": [["Ni", "16e", 0.6253, 0.6253, 0.6253], ["Pd", "4a", 0, 0, 0], ["In", "4c", 0.25, 0.25, 0.25]]}}, "notes_on_the_results": {"notes": ["The formation energy is relative to ferromagnetic fcc Ni, fcc Pd (ferromagnetic in r²SCAN, unlike the real metal; the moments lower that metal by about 10 meV per Pd atom) and tetragonal In.", "DFT often gives a metal weak moments that the real one lacks, so this one's may not be real."]}, "run_times": {"relaxation_and_ground_state": ["The learned potential PET-OMat, first guess at the structure, which DFT may not use (6 atoms): 9 s on 4 vCPUs (AMD EPYC).", "r²SCAN single point, 12 runs: from 6 s (6 atoms, 5×5×5 k-mesh, spin-polarised) to 67 s (12 atoms, 256 k-points, spin-polarised, light settings) on 4 vCPUs (Intel Xeon), summing to 6.0 min.", "r²SCAN relaxation, 3 runs (6 atoms, 8×8×8 k-mesh): from 8 s (5 steps) to 23 s (spin-polarised, 5 steps) on 4 vCPUs (Intel Xeon), summing to 47 s.", "r²SCAN single point (12 atoms, 216 k-points, spin-polarised, light settings): 5.5 min on 4 vCPUs (Intel Xeon).", "r²SCAN single point with band energies (6 atoms, 11×11×11 k-mesh, bands at 108 k-points, spin-polarised): 31 s on 4 vCPUs (Intel Xeon).", "Together these used 52 vCPU-minutes."]}}